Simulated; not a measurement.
{"formula": "MgZnS2", "space_group": "R3m", "property": "relaxed structure and formation energy", "method": {"name": "r²SCAN", "program": "dft", "known_error": "On compounds other than oxides and halides in our tests, it missed measured formation enthalpies by 0.06 eV per atom and volumes by 1.6% on average. Its competing phases and elements may have used any of our builds. Put on one zero, their energies agreed within 0.13 meV per atom in nine of ten, but about one magnetic run in fifty ended in another state."}, "notes": ["A learned potential took the relaxation's first steps, and DFT finished it. No distortion of lower symmetry was looked for, except any that an order of spins or orbitals brings, so the crystal may be unstable against one.", "The hull is built from a list of measured and predicted phases of these elements, in the same method. Most of those were relaxed by a learned potential and then loosely by DFT, which in a few left the potential's cell as it was.", "A label such as S1 counts that element's sites, in the structure's order.", "The formation energy is relative to hcp Mg, hcp Zn and orthorhombic S₈.", "The gap in r²SCAN is typically 20 to 30% too narrow, by our tests."], "caution": "Some of these results are doubtful; see the notes after them.", "structure": {"cell": {"a": 3.904, "c": 19.182}, "sites": [["Mg", "3a", 0, 0, 0], ["Zn", "3a", 0, 0, 0.4997], ["S", "3a", 0, 0, 0.378], ["S", "3a", 0, 0, 0.8721]], "relaxed_in": "r²SCAN", "before_relaxation": {"source": "a calculated one from the Alexandria database", "space_group": "R3m", "cell": {"a": 3.936, "c": 19.338}, "sites": [["Mg", "3a", 0, 0, 0], ["Zn", "3a", 0, 0, 0.4995], ["S", "3a", 0, 0, 0.3777], ["S", "3a", 0, 0, 0.8722]]}}, "values": {"formation_energy_eV_per_atom": -1.295, "energy_above_hull_meV_per_atom": 34, "cohesive_energy_eV_per_atom": 3.57, "band_gap_eV": 3.03, "gap_is_direct": true, "least_direct_gap_eV": 3.03, "density_g_per_cm3": 3.03, "volume_Å3_per_atom": 21.1, "magnetic_order": "none", "dimensions_of_bonding": 3, "is_polar": true, "nearest_neighbours_Å": {"Zn–S": 2.33, "Mg–S": 2.41}, "neighbours": {"Mg": "4 S (3 at 2.41 and 1 at 2.45 Å) [MgS₄ tetrahedron]", "Zn": "4 S (1 at 2.33 and 3 at 2.38 Å) [ZnS₄ tetrahedron]", "S1": "1 Zn at 2.33 Å and 3 Mg at 2.41 Å", "S2": "3 Zn at 2.38 Å and 1 Mg at 2.45 Å"}, "shortest_distances_of_other_pairs_Å": {"Mg–Mg": 3.9, "Zn–Zn": 3.9, "Mg–Zn": 3.91}, "lowest_mixture_of_other_formulas": [{"formula": "MgS", "space_group": "Fm-3m", "share_of_atoms": 0.5, "formation_energy_eV_per_atom": -1.677, "structure_is_from": "the Materials Project"}, {"formula": "ZnS", "space_group": "F-43m", "share_of_atoms": 0.5, "formation_energy_eV_per_atom": -0.982, "structure_is_from": "the Materials Project"}], "energy_above_that_mixture_meV_per_atom": 34}, "notes_on_the_results": {"notes": ["Through its 4 S, Mg shares corners with 6 Mg (Mg–S–Mg 108°) and 6 Zn. Through its 4 S, Zn shares corners with 6 Mg and 6 Zn (Zn–S–Zn 111°).", "Another structure of this formula, one from the Materials Project in space group P-4m2, lies 3 meV per atom below the crystal, which counts as a tie, and has nearly the same volume.", "No moments survive from a start with parallel spins.", "The band gap is direct, at Γ."]}, "run_times": {"relaxation_and_ground_state": ["The learned potential PET-MAD, first guess at the structure, which DFT may not use (4 atoms): 10 s on 4 vCPUs (AMD EPYC).", "r²SCAN single point, 2 runs (4 atoms): 6 s (500 k-points) and 7 s (108 k-points, spin-polarised) on 4 vCPUs (AMD EPYC).", "r²SCAN relaxation (4 atoms, 108 k-points, 3 steps): 6 s on 4 vCPUs (AMD EPYC).", "r²SCAN single point with band energies, 2 runs (4 atoms, 108 k-points): 5 s (bands at 3 k-points) and 7 s (bands at 88 k-points) on 4 vCPUs (AMD EPYC).", "Together these used 2.7 vCPU-minutes."]}}